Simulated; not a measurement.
{"formula": "GdPdSb", "space_group": "P6_3mc", "property": "plasma frequency and Fermi velocity", "method": {"name": "r²SCAN", "program": "The DFT code and BoltzTraP2 26.3.1", "known_error": "In our tests on 28 metals, its plasma frequencies missed the measured ones by 13% in the median and were mostly too high, most of all in the magnets Fe and FeSn, at 1.7 and 2.6 times the measured."}, "notes": ["BoltzTraP2 interpolated the bands from 899 irreducible k-points. The sums over the Fermi surface are at 300 K, without spin–orbit coupling, averaged over magnetic domains. The plasma frequency is Drude's, unscreened. All electrons are taken to have one mean free path λ, which isn't calculated. Correlations that make electrons heavier are left out.", "These are the figures of the magnetic order that is given, and can change much with that order.", "The remaining notes are on the crystal's structure and ground state.", "A real form can lie above another if it is made at high pressure or temperature. DFT can also misrank two forms, as r²SCAN puts rutile above anatase, and hcp Co above bcc.", "r²SCAN can choose the wrong magnetic order in a metal."], "caution": "Some of these results are doubtful; see the notes after them.", "structure": {"cell": {"a": 4.595, "c": 7.511}, "sites": [["Gd", "2a", 0, 0, 0], ["Pd", "2b", "1/3", "2/3", 0.1719], ["Sb", "2b", "1/3", "2/3", 0.7732]], "relaxed_in": "r²SCAN", "starting_structure": "a calculated one from the Materials Project"}, "values": {"plasma_frequency_eV": 1.14, "rms_fermi_velocity_1e5_m_per_s": 3.2, "resistivity_times_mean_free_path_1e-16_ohm_m2": 157, "lowest_plasma_frequency_eV": 0.93, "highest_plasma_frequency_eV": 1.24, "resistivity_times_mean_free_path_along_best_axis_1e-16_ohm_m2": 151, "resistivity_times_mean_free_path_along_worst_axis_1e-16_ohm_m2": 160}, "ground_state": {"method": "r²SCAN", "program": "dft", "energy_above_hull_meV_per_atom": 43, "magnetic_order": "antiferromagnetic", "kind_of_order_is_decided_in_this_method": false}, "notes_on_the_results": {"notes": ["The plasma frequency is 1.24 eV in the ab plane and 0.93 along c, with a root mean square of 1.14. On their own k-mesh, these sums have 0.11 states per eV and atom at the Fermi level.", "The resistivity times λ is 160 × 10⁻¹⁶ Ω m² in the ab plane and 151 along c, with a harmonic mean of 157.", "In this method it has few carriers, whose number rests on a slight overlap of the bands, so these figures are only rough.", "The remaining notes are on the crystal's structure and ground state.", "The crystal lies 43 meV per atom above another structure of this formula, one built by analogy with a form of YPdSb, in space group F-43m.", "The magnetic order is undecided, since the lowest states are too close to rank with confidence."]}, "run_times": {"this_property": ["r²SCAN single point with band energies, 8 runs (12 atoms, 504 k-points, spin-polarised): from 51 s (bands at 60 k-points) to 2.2 min (bands at 449 k-points) on 16 vCPUs (AMD EPYC), summing to 13 min.", "BoltzTraP2, band interpolation and Boltzmann transport, 4 runs (12 atoms, 10 bands): from 3 s (60 irreducible k-points) to 6 s (899 irreducible k-points) on 4 vCPUs (Intel Xeon), summing to 15 s.", "Together these used 3.5 vCPU-hours."]}}